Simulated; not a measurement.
{"formula": "MgAg2Zn6", "space_group": "Immm", "property": "relaxed structure and formation energy", "method": {"name": "r²SCAN", "program": "dft", "known_error": "On alloys and other crystals with few anions or none in our tests, it missed measured formation enthalpies by 0.05 eV per atom and volumes by 1.5% on average. Its competing phases and elements may have used any of our builds. Put on one zero, their energies agreed within 0.13 meV per atom in nine of ten, but about one magnetic run in fifty ended in another state."}, "notes": ["A learned potential took the relaxation's first steps, and DFT finished it. No distortion of lower symmetry was looked for, except any that an order of spins or orbitals brings, so the crystal may be unstable against one.", "The hull is built from a list of measured and predicted phases of these elements, in the same method. Most of those were relaxed by a learned potential and then loosely by DFT, which in a few left the potential's cell as it was.", "In our tests the cohesive energies of 22 transition metals missed by 0.4 eV per atom on average, and a compound carries its elements' errors in proportion.", "The states at the Fermi level are averaged over about 0.1 eV.", "A label such as Zn1 counts that element's sites, in the structure's order.", "The formation energy is relative to hcp Mg, fcc Ag and hcp Zn.", "Our list of phases has no other structure of this formula, so none was compared."], "structure": {"cell": {"a": 2.941, "b": 7.393, "c": 13.181}, "sites": [["Mg", "2a", 0, 0, 0], ["Ag", "4j", 0.5, 0, 0.3514], ["Zn", "4h", 0, 0.1732, 0.5], ["Zn", "8l", 0, 0.3232, 0.3266]], "relaxed_in": "r²SCAN", "before_relaxation": {"source": "a calculated one from the Alexandria database", "space_group": "Immm", "cell": {"a": 2.991, "b": 7.392, "c": 13.54}, "sites": [["Mg", "2a", 0, 0, 0], ["Ag", "4j", 0.5, 0, 0.3516], ["Zn", "4h", 0, 0.1751, 0.5], ["Zn", "8l", 0, 0.3231, 0.3267]]}}, "values": {"formation_energy_eV_per_atom": -0.024, "energy_above_hull_meV_per_atom": 64, "cohesive_energy_eV_per_atom": 1.83, "band_gap_eV": 0.0, "states_at_fermi_level_per_eV_per_atom": 0.27, "unenhanced_sommerfeld_coefficient_mJ_per_K2_per_mol_of_atoms": 0.64, "density_g_per_cm3": 7.33, "volume_Å3_per_atom": 15.92, "magnetic_order": "none", "dimensions_of_bonding": 3, "is_polar": false, "nearest_neighbours_Å": {"Zn–Zn": 2.54, "Ag–Zn": 2.69, "Mg–Zn": 2.83}, "neighbours": {"Mg": "12 Zn (4 at 2.83 and 8 at 3.02 Å) and 2 Mg at 2.94 Å", "Ag": "10 Zn (2 at 2.69, 4 at 2.76 and 4 at 2.82 Å) and 2 Ag at 2.94 Å", "Zn1": "5 Zn (2 at 2.54, 1 at 2.56 and 2 at 2.94 Å), 4 Ag at 2.76 Å and 2 Mg at 2.83 Å", "Zn2": "6 Zn at 2.54 to 2.94 Å, 3 Ag (1 at 2.69 and 2 at 2.82 Å) and 2 Mg at 3.02 Å"}, "lowest_mixture_of_other_formulas": [{"formula": "MgAgZn4", "space_group": "F-43m", "share_of_atoms": 0.667, "formation_energy_eV_per_atom": -0.109, "structure_is_from": "Alexandria"}, {"formula": "AgZn2", "space_group": "Fd-3m", "share_of_atoms": 0.333, "formation_energy_eV_per_atom": -0.048, "structure_is_by_analogy": true}], "energy_above_that_mixture_meV_per_atom": 64}, "notes_on_the_results": {"notes": ["No lower state came from starting with parallel spins."]}, "run_times": {"relaxation_and_ground_state": ["The learned potential PET-MAD, first guess at the structure, which DFT may not use (9 atoms): 13 s on 4 vCPUs (Intel Xeon).", "r²SCAN single point, 5 runs (9 atoms): from 9 s (225 k-points, light settings) to 22 s (640 k-points) on 4 vCPUs (AMD EPYC), summing to 74 s.", "r²SCAN relaxation (9 atoms, 320 k-points, 5 steps): 10 s on 16 vCPUs (AMD EPYC).", "r²SCAN single point with band energies (9 atoms, 320 k-points, bands at 267 k-points): 12 s on 16 vCPUs (AMD EPYC).", "Together these used 12 vCPU-minutes."]}}